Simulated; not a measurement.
{"formula": "BaSb2Se4", "space_group": "P2_1/c", "property": "point defect", "of": {"defect": "Sb on Se's site", "site": ["Se", "4e", 0.3978, 0.0758, 0.3967]}, "method": {"name": "r²SCAN+rVV10 supercell at one k-point, searched from several starting structures in PBEsol, corrected for its size, and set against HSE06's band edges", "program": "VASP 6.6.1, with our DFT code for the band edges and the permittivity, and pydefect 0.10.1 for the correction"}, "notes": ["The remaining notes are on the crystal's structure and ground state.", "The gap in r²SCAN+rVV10 is typically 20 to 30% too narrow, by our tests."], "caution": "Some of these results are doubtful; see the notes after them.", "values": {"host_band_gap_eV": 1.64, "stable_charges": [2, 1, -1], "further_charges_may_be_stable": true, "transition_levels": [{"charges": "+2/+1", "above_valence_band_eV": 0.16, "below_conduction_band_eV": 1.49}, {"charges": "+1/-1", "above_valence_band_eV": 0.57, "below_conduction_band_eV": 1.08}], "formation_energy_with_fermi_level_at_valence_band_top_eV": {"+3": 0.99, "+2": 0.55, "+1": 0.71, "0": 1.28, "-1": 1.84}, "formation_energy_with_fermi_level_in_mid_gap_eV": 1.02, "growth_for_these_energies": {"favours_the_defect": "most", "chemical_potentials_from_elements_at_0_K_eV": {"Sb": 0.0, "Se": -0.61}, "in_equilibrium_with": ["elemental Sb", "solid Ba₃Sb₄Se₉ (structure by analogy)"]}, "opposite_growth": {"chemical_potentials_from_elements_at_0_K_eV": {"Sb": -0.77, "Se": 0.0}, "in_equilibrium_with": ["elemental Se", "solid BaSe₃ from the Materials Project"], "adds_to_formation_energy_eV": 1.39}, "unpaired_electrons": {"+2": 1, "+1": 0, "-1": 0}, "capture_of_a_carrier": {"charge_before": 0, "captures": "electron", "zero_phonon_line_eV": 1.08, "relaxation_energy_eV": 0.32, "mean_phonon_energy_meV": 17, "huang_rhys_factor": 18.8, "classical_barrier_to_nonradiative_capture_eV": 0.45, "emission_peak_if_radiative_eV": 0.76, "emission_width_at_300_K_eV": 0.31}}, "structure": {"cell": {"a": 8.572, "b": 20.863, "c": 12.495, "beta": 132.21}, "sites": [["Ba", "4e", 0.1572, 0.1913, 0.1053], ["Ba", "4e", 0.3378, 0.7039, 0.8951], ["Sb", "4e", 0.0106, 0.5058, 0.3551], ["Sb", "4e", 0.1611, 0.6224, 0.1422], ["Sb", "4e", 0.3773, 0.1108, 0.882], ["Sb", "4e", 0.3956, 0.0347, 0.5936], ["Se", "4e", 0.0168, 0.0362, 0.6654], ["Se", "4e", 0.1906, 0.6454, 0.3595], ["Se", "4e", 0.2017, 0.2172, 0.8564], ["Se", "4e", 0.2321, 0.1553, 0.5717], ["Se", "4e", 0.2343, 0.5879, 0.6787], ["Se", "4e", 0.3174, 0.7301, 0.1461], ["Se", "4e", 0.3643, 0.0584, 0.0695], ["Se", "4e", 0.3978, 0.0758, 0.3967]], "relaxed_in": "r²SCAN+rVV10", "starting_structure": "a measured one from the Crystallography Open Database"}, "ground_state": {"method": "r²SCAN+rVV10", "program": "our DFT code", "energy_above_hull_meV_per_atom": 0, "magnetic_order": "none"}, "notes_on_the_results": {"notes": ["Charges from +3 to −1 were calculated, in a supercell of 112 atoms whose images lie 12.5 Å apart. There, at one mean-value k-point, away from Γ, VASP relaxed 16 defect structures with PBEsol, and then, with r²SCAN+rVV10, the best at each charge that the defect held. A relaxation stops, often at its first step in the second functional, once it is predicted to gain under 4 meV more in the first or 8 meV in the second, and that gain is counted. One that runs out of steps may have up to 50 meV left. The size correction (after Kumagai and Oba) uses a static permittivity of 17 to 50 by axis. Of three sites it is on the one that is lowest at a charge of −1, by 0.02 and 0.78 eV in PBEsol. Its other charges were started only there, and on another site its levels may differ. Of the eight sites that Se has, only three were calculated.", "Aligned by the mean electrostatic potential, HSE06's valence-band top lies 0.21 eV below r²SCAN+rVV10's, and its conduction-band bottom 0.16 eV above r²SCAN+rVV10's, whose gap is 1.27 eV with the supercell's settings. These values leave out spin–orbit coupling, which narrows the ground state's gap by 0.07 eV. Unless it is said below, a deep level stays put while those edges move, so its depth changes by that edge's shift.", "The level (+1/−1) takes more than one electron at once, but there the charge 0 lies 0.00 eV higher, so near that a negative U isn't shown.", "At a charge of −1, it has 3 Sb at 2.82 to 2.95 Å and 2 Ba at 3.46 to 3.58 Å, where Se had 3 Sb at 2.62 to 3.08 Å and 2 Ba at 3.33 to 3.64 Å. At a charge of +1, it has 1 Se at 2.72 Å, 2 Sb at 2.85 to 3.03 Å and 2 Ba at 3.42 to 3.74 Å, where Se had 3 Sb at 2.62 to 3.08 Å and 2 Ba at 3.33 to 3.64 Å (of which 1 Sb is now 3.33 Å away), and lies 0.5 Å off the site. At a charge of +2, with one unpaired electron and 41% of the atoms' spin on one Sb and one Se, it has 1 Se at 2.69 Å, 2 Sb at 2.87 to 3.09 Å and 2 Ba at 3.48 to 3.80 Å, where Se had 3 Sb at 2.62 to 3.08 Å and 2 Ba at 3.33 to 3.64 Å (of which 1 Sb is now 3.37 Å away), and lies 0.6 Å off the site.", "At a charge of 0 the defect can capture an electron from the conduction-band bottom, which frees 1.08 eV. The atoms then move, by 5.0 amu^½ Å in mass-weighted distance, and give 0.32 eV to phonons, so the emission peaks at 0.76 eV. Of that relaxation, 0.07 eV is the correction for the cell's size, mostly for the ions' polarisation beyond it. The motion and its forces are only those within the cell. By the forces that set off that motion, the phonons' mean energy is 17 meV, and so the Huang–Rhys factor is 19. That makes the band 0.17 eV wide at half its height in the cold, and 0.31 eV at 300 K. The two states' parabolas cross 0.45 eV up, which is the classical barrier to capture without light. Any error in HSE06's gap passes into these energies. This capture is at the level (0/−1), 0.56 eV above the valence-band top and 1.08 eV below the conduction-band bottom. That isn't among the levels above, since the state at a charge of 0 misses being stable by 0.00 eV where it comes nearest. In that state, with one unpaired electron and 53% of the atoms' spin on one Sb and one Se, it has 3 Sb at 2.84 to 2.98 Å and 2 Ba at 3.49 to 3.66 Å, where Se had 3 Sb at 2.62 to 3.08 Å and 2 Ba at 3.33 to 3.64 Å. Stiff modes rule the phonons' mean energy, so the Huang–Rhys factor is a lower bound. In our tests in GaN, this method's emission peaks were 0.15 to 0.9 eV too low.", "That near the valence-band top, and at so high a charge, (+2/+1) may not lie in the gap at all, given the error of the correction for the cell's size.", "At a charge of +3, where it isn't stable, the last carriers may be the band's own, which only so small a cell holds near the defect. The level (+2/+1) lies inside r²SCAN's own valence band, and would leave the gap if it moved with that edge to HSE06's. Only the nearest neighbours are listed, so longer bonds may be left out."], "on_the_method": {"known_error": "This sort of defect wasn't checked systematically, but donors' levels deeper than 0.1 eV were 0.4 eV from measured ones on average, and anion vacancies' 0.6 eV; formation energies were 0.5 eV off for Schottky and Frenkel pairs, nearly all in halides, and a like calculation of neutral oxygen vacancies was 0.8 eV off."}}, "run_times": {"this_property": ["Our DFT code, r²SCAN single point, 2 runs (56 atoms): 21 s (8 k-points) and 43 s (24 k-points) on 16 vCPUs (AMD EPYC).", "Our DFT code, r²SCAN single point with band energies, 6 runs (56 atoms, 8 k-points): from 32 s (bands at 11 k-points) to 1.9 min (bands at 53 k-points) on 16 vCPUs (AMD EPYC), summing to 7.0 min.", "Our DFT code, r²SCAN single point with band energies (56 atoms, 16 k-points, bands at 4 k-points): 3.2 min on 4 vCPUs (Intel Xeon).", "Our DFT code, HSE06 single point with band energies (56 atoms, 4 k-points, bands at 3 k-points): 95 min on 32 vCPUs (Intel Xeon).", "Our DFT code, r²SCAN DFPT Γ-point phonons, permittivity and Born charges with their ground state (56 atoms, 12 k-points, further k-points of its own for the field's response): 17 min on 16 vCPUs (AMD EPYC).", "Our DFT code, r²SCAN DFPT Γ-point phonons with their ground state (56 atoms, 36 k-points): 32 s on one H100 GPU.", "pydefect, finite-size charge corrections, 25 runs: 2 to 6 s each on 4 vCPUs (AMD EPYC), summing to 79 s.", "Its runs, timed or not, include those on the perfect crystal, and any on an element, but not those behind its hull of competing phases."]}}